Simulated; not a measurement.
{"formula": "Li4Tl3Pb", "space_group": "I4/mmm", "property": "optical response and colour of a metal", "method": {"name": "r²SCAN", "program": "dft", "known_error": "In our tests on 21 metals, its reflectance near 633 nm missed the measured one by 4 percentage points in the median, but by 19 to 28 in copper, TiN and AuAl₂, and in an earlier test by 38 in VN."}, "notes": ["The spectrum is that of independent particles, without local fields or spin–orbit coupling. The free electrons' damping isn't calculated, but taken as 0.1 eV. The transitions between bands are smeared by 0.1 eV, and their lifetimes, which would smooth peaks and dips, are left out.", "A reflectance is a flat surface's at normal incidence, and the colour is that of its mirror reflection in daylight. They and ε are means over polarisations. The film is free-standing and has that mean ε, and the sunlight is AM1.5G. The sphere is far smaller than the wavelength, and a value for a range is a mean over photon energy.", "The lowest plasmon is taken as the first energy at which ε₁ rises through zero with an ε₂ under 2, or under 5 if that zero is sharp. The strongest peak of energy loss can lie far higher. Over 8 eV ε₁ often grazes zero, so the plasmon can be many eV wide, and another zero could have counted. Its energy hasn't been tested against measurement."], "structure": {"cell": {"a": 5.006, "c": 13.421}, "sites": [["Li", "8g", 0, 0.5, 0.126], ["Tl", "2a", 0, 0, 0], ["Tl", "4e", 0, 0, 0.2505], ["Pb", "2b", 0, 0, 0.5]], "relaxed_in": "r²SCAN", "starting_structure": "a calculated one from the Alexandria database"}, "values": {"unscreened_plasma_energy_of_free_electrons_eV": 7.37, "least_unscreened_plasma_energy_over_polarisations_eV": 6.87, "polarisation_of_plasmon_and_onset": "along c", "lowest_plasmon_eV": 10.68, "interband_onset_eV": null, "reflectance_percent": {"450 nm": 92, "550 nm": 93, "633 nm": 94, "650 nm": 94}, "permittivity_at_633_nm": {"ε1": -25, "ε2": 4.5}, "interband_ε2": {"0.5 eV": 196, "0.75 eV": 90, "1 eV": 34, "1.25 eV": 17, "1.5 eV": 8.8, "2 eV": 3.5, "3 eV": 0.99, "5 eV": 5.0}, "plasmonic_quality_−ε1/ε2_at_633_nm": 5.7, "colour_CIELAB": {"L*": 97, "a*": 0, "b*": 1, "C*": 1}, "sunlight_absorbed_by_an_opaque_piece_percent": 8, "daylight_through_a_10_nm_film_percent": 37, "width_of_hyperbolic_range_eV": 0.0, "absorption_of_a_small_sphere_in_water_um2_per_um3": {"400 to 700 nm": 6.6, "700 to 1350 nm": 0.74}, "mean_interband_ε2_from_800_to_2500_nm": 55}, "ground_state": {"method": "r²SCAN", "program": "dft", "energy_above_hull_meV_per_atom": 3, "magnetic_order": "none"}, "notes_on_the_results": {"notes": ["The free electrons' plasma energy is 7.37 eV (6.9 across c and 8.3 along c). The plasmon is given for light polarised along c, where the crystal conducts best. With the transitions between bands, the lowest plasmon lies at 10.68 eV, where that polarisation's ε₁ rises through zero and ε₂, with the free electrons' part, is 0.42.", "Up to 8 eV, the mean ε₂ of the transitions between bands has a local peak of 5.2 at 4.8 eV. For light polarised along c, the ε₂ of the transitions between bands is already over 1 at 0.3 eV, the lowest energy that is looked at, so no onset is given. But it falls under 1 higher up. Counting only energies below 5 eV, it stays there longest from 3.06 eV, and that stretch ends at 3.36 eV. A clear window, in which it stays under 1 just above the plasmon, is looked for only where the plasmon lies under 5 eV.", "Between 0.5 and 5 eV, a small sphere of it in water absorbs with its most prominent peak at 3.48 eV, where its cross-section for each volume is 308 μm² per μm³ and ε is −3.5 + 0.96i for the polarisation that absorbs most. The sphere's plasmon needs ε₁ near −3.5 and a small ε₂.", "The remaining notes are on the crystal's structure and ground state.", "Spin–orbit coupling takes the ground state's density of states at the Fermi level from 0.30 to 0.22 per eV per atom."]}, "run_times": {"this_property": ["r²SCAN single point with independent-particle optics (8 atoms, 392 k-points, 196-point k-mesh for the optics, 83 bands, k·p interpolation between the k-points): 47 s on 4 vCPUs (Intel Xeon)."]}}